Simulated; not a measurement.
{"formula": "Ca3LaRh", "space_group": "C2/m", "property": "optical response and colour of a metal", "method": {"name": "r²SCAN", "program": "dft", "known_error": "In our tests on 21 metals, its reflectance near 633 nm missed the measured one by 4 percentage points in the median, but by 19 to 28 in copper, TiN and AuAl₂, and in an earlier test by 38 in VN."}, "notes": ["The spectrum is that of independent particles, without local fields or spin–orbit coupling. The free electrons' damping isn't calculated, but taken as 0.1 eV. The transitions between bands are smeared by 0.1 eV, and their lifetimes, which would smooth peaks and dips, are left out.", "A reflectance is a flat surface's at normal incidence, and the colour is that of its mirror reflection in daylight. They and ε are means over polarisations. The film is free-standing and has that mean ε, and the sunlight is AM1.5G. The sphere is far smaller than the wavelength, and a value for a range is a mean over photon energy.", "r²SCAN misplaces the f levels of La, so the transitions from or to them are unreliable.", "The lowest plasmon is taken as the first energy at which ε₁ rises through zero with an ε₂ under 2, or under 5 if that zero is sharp. The strongest peak of energy loss can lie far higher. Over 8 eV ε₁ often grazes zero, so the plasmon can be many eV wide, and another zero could have counted. Its energy hasn't been tested against measurement."], "values": {"unscreened_plasma_energy_of_free_electrons_eV": 2.08, "least_unscreened_plasma_energy_over_polarisations_eV": 1.68, "polarisation_of_plasmon_and_onset": "in the direction in which the crystal conducts best", "lowest_plasmon_eV": 9.9, "interband_onset_eV": null, "reflectance_percent": {"450 nm": 41, "550 nm": 48, "633 nm": 57, "650 nm": 58}, "permittivity_at_633_nm": {"ε1": -4.9, "ε2": 8.5}, "interband_ε2": {"0.5 eV": 55, "0.75 eV": 46, "1 eV": 31, "1.25 eV": 22, "1.5 eV": 14, "2 eV": 8.1, "3 eV": 6.4, "5 eV": 3.7}, "plasmonic_quality_−ε1/ε2_at_633_nm": 0.58, "colour_CIELAB": {"L*": 75, "a*": 5, "b*": 9, "C*": 10}, "sunlight_absorbed_by_an_opaque_piece_percent": 42, "daylight_through_a_10_nm_film_percent": 49, "width_of_hyperbolic_range_eV": 0.0, "absorption_of_a_small_sphere_in_water_um2_per_um3": {"400 to 700 nm": 36, "700 to 1350 nm": 7.6}, "mean_interband_ε2_from_800_to_2500_nm": 32}, "structure": {"cell": {"a": 12.356, "b": 9.287, "c": 8.549, "beta": 134.08}, "sites": [["Ca", "4i", 0.0489, 0, 0.3551], ["Ca", "8j", 0.2451, 0.1986, 0.1955], ["La", "4i", 0.4596, 0, 0.758], ["Rh", "4i", 0.2759, 0, 0.89]], "relaxed_in": "r²SCAN", "starting_structure": "a calculated one from the Alexandria database"}, "ground_state": {"method": "r²SCAN", "program": "dft", "energy_above_hull_meV_per_atom": 21, "magnetic_order": "none"}, "notes_on_the_results": {"notes": ["The free electrons' plasma energy is 2.08 eV (2.3 at 10° from a, 2.2 nearly perpendicular to the ab plane and 1.7 along b). The plasmon is given for light polarised in the direction in which the crystal conducts best. With the transitions between bands, the lowest plasmon lies at 9.90 eV, where that polarisation's ε₁ rises through zero and ε₂, with the free electrons' part, is 0.53.", "For light polarised in the direction in which the crystal conducts best, the ε₂ of the transitions between bands is already over 1 at 0.3 eV, the lowest energy that is looked at, so no onset is given. A clear window, in which it stays under 1 just above the plasmon, is looked for only where the plasmon lies under 5 eV.", "At 633 nm, by axis, ε is −6.2 + 5.4i along b, −5.6 + 9.9i at 21° from a and −3.0 + 10i at 23° from c. Depending on the polarisation, the reflectance runs from 51 to 64%, a contrast of 13 points.", "The absorption of a small sphere of it in water has no strong, clear peak between 0.5 and 5 eV, but rises to 95 μm² per μm³ by 5 eV. The sphere's plasmon needs ε₁ near −3.5 and a small ε₂.", "From 3.88 eV to 4.56 eV, ε₁ is negative for one polarisation and positive for another, and that is the widest of several such stretches. But to count as hyperbolic it has to be larger in size than ε₂ in both, and no such range is 0.05 eV wide. Within that stretch it comes nearest at 4.12 eV, where ε is −1.8 + 4.5i perpendicular to the bc plane and 0.58 + 3.8i along b."]}, "run_times": {"this_property": ["r²SCAN single point with independent-particle optics (10 atoms, 180 k-points, 217 bands, k·p interpolation between the k-points): 55 s on 16 vCPUs (AMD EPYC)."]}}